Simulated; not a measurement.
{"formula": "LuHSe", "space_group": "P-6m2", "property": "electric field gradients and quadrupole couplings", "method": {"name": "r²SCAN", "program": "dft", "known_error": "In our tests on 74 crystals, 83 quadrupole couplings of various elements lay typically 10% from the measured ones, and within 25% four times in five, though small ones can be far off."}, "notes": ["The gradients are for atoms at rest. Vzz is the tensor's principal value of largest size. A coupling is the size of eQVzz/h, for the isotope's tabulated quadrupole moment Q (Stone, IAEA, INDC(NDS)-0833, 2021).", "Spin–orbit coupling is left out, which can move the gradients at and beside Lu. In our tests it moved some heavy elements' by next to nothing, and Bi's in Bi₂Se₃ by over half.", "Our tests had no ²H.", "The remaining notes are on the crystal's structure and ground state.", "The gap in r²SCAN is typically 20 to 30% too narrow, by our tests."], "caution": "The crystal's structure or ground state is in some doubt; see the notes after the results.", "structure": {"cell": {"a": 3.738, "c": 3.836}, "sites": [["Lu", "1a", 0, 0, 0], ["H", "1c", "1/3", "2/3", 0], ["Se", "1f", "2/3", "1/3", 0.5]], "relaxed_in": "r²SCAN", "starting_structure": "a calculated one from the Materials Project"}, "values": {"sites": {"Lu": {"Vzz_1e21_V_per_m2": 6.66, "asymmetry": 0.0, "isotope": "175Lu", "quadrupole_coupling_size_MHz": 562, "highest_NQR_line_MHz": 120}, "H": {"Vzz_1e21_V_per_m2": -0.52, "asymmetry": 0.0, "Vzz_axis": "along c", "isotope": "2H", "quadrupole_coupling_size_MHz": 0.036, "highest_NQR_line_MHz": 0.027}, "Se": {"Vzz_1e21_V_per_m2": 5.37, "asymmetry": 0.0}}}, "ground_state": {"method": "r²SCAN", "program": "dft", "energy_above_hull_meV_per_atom": 0, "magnetic_order": "none"}, "notes_on_the_results": {"notes": ["The remaining notes are on the crystal's structure and ground state.", "Learned potentials relaxed some other structures of this formula and put them higher, and DFT didn't calculate them, so one may still be lower."]}, "run_times": {"this_property": ["r²SCAN single point with electric field gradients (3 atoms, 10×10×10 k-mesh): 12 s on 4 vCPUs (Intel Xeon)."]}}